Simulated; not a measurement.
{"material": "amorphous SiO₂/largely crystalline HfO₂ with an oxide layer of 75% Pa and 25% In", "family": "dipole layers between amorphous silica and largely crystalline hafnia", "design": {"dopant": "In", "codopant": "Pa", "share": 75}, "added_cations_1e14_per_cm2": {"In": 1.81, "Pa": 5.44}, "method": "Learned potentials made this structure. NEP89 quenched the two films, and PET-MAD relaxed them, and then, with every mass set to 25 u, melted the middle of the stack at 5000 K, held it at 3200 K for 4.5 ps, cooled it to 1400 K in 9 ps and then to 100 K, and relaxed it. r²SCAN at 500 eV (PAW, Γ point, dipole correction) then relaxed it for up to 12 steps, towards 0.12 eV/Å. Atoms tagged 0 stayed where the potentials put them, and those tagged 2 moved as one body. The undoped stacks' and crystalline oxides' values were calculated beforehand in the DFT code, with the same PAW files. A threshold shift is the vacuum step of a blank, which is the same stack with a layer of HfO₂, less this stack's.", "check_against_measurements": "This method missed its check: for six elements, differences between mean shifts were 0.32 V off, where 0.25 was allowed and predicting no change gives 0.44. That supports a large change's direction, and not its size. The other quantities are unchecked. No measured shift was compared for In. No measured shift was compared for Pa.", "limits": "There is no silicon channel, gate metal or fixed charge, and the layer was put at the interface by hand. The potentials have no explicit long-range electrostatics. PET-MAD's energies favour large dipoles more than r²SCAN's do, so it probably exaggerates differences between layers. The slab's free faces can set its gap. The melt's height is fixed by an assumed volume for each oxide, which the added thickness mostly repeats.", "note": "This is one small glass. Its step scatters from glass to glass by 0.6 to 1.2 V, depending on the layer, so only the mean of many is a prediction. A state's shares are as the DFT code divides it among the atoms, and another division would give other shares.", "zero_of_the_shifts": "The blank only adds HfO₂ to HfO₂, which should shift nothing, yet its vacuum step lies 0.26 ± 0.05 V from that of the stack with no layer, for an unknown cause. So the zero of these shifts is unsure by about that much, and those from the blank were mostly more negative than the measured ones. This layer's mean shift is negative from the blank and positive from the stack with no layer, so the calculation doesn't show which way it moves a threshold.", "threshold_shift_of_all_cells_V": {"mean": -0.176, "standard_error": 0.06, "cells": 127, "mean_from_the_stack_with_no_layer": 0.085}, "r2SCAN": {"vacuum_step_hafnia_less_silica_eV": -0.583, "slab_gap_eV": 2.14, "highest_filled_state_shares": {"O": 0.95, "Si": 0.0, "Hf": 0.04, "Pa": 0.0, "In": 0.0}, "lowest_empty_state_shares": {"O": 0.09, "Si": 0.0, "Hf": 0.01, "Pa": 0.9, "In": 0.0}, "threshold_shift_V": -0.799, "largest_force_left_eV_per_angstrom": 0.19, "dopants": {"In": {"effective_coordination_number": 4.6, "oxygen_bond_angstrom": 2.09, "share_of_its_oxygens_on_Si": 0.11, "share_of_its_oxygens_on_Hf": 0.78}, "Pa": {"effective_coordination_number": 5.47, "oxygen_bond_angstrom": 2.2, "share_of_its_oxygens_on_Si": 0.09, "share_of_its_oxygens_on_Hf": 0.91}}, "Si_O_Si_bridges": 43, "oxygens_on_one_Si": 10, "O_O_bonds": 0}, "structure_from_the_learned_potentials": {"cell_angstrom": [10.5, 10.5, 30.0], "elements": "O O O O O O O O Si O Si O O O Si O Si O O Si O Si O O Si Si Si O O O Si O O O Si O Si O O O Si O O O O O O O O Si Si Si Si O Si O O O O Si O O Si O Si O Si O O O Si Si Hf O O Hf Hf O O O O Hf O O O O O Hf O Hf O O O O Hf O O Hf O Hf O Hf O O O O O O Hf O O O O Hf Hf Hf O Hf O O Hf O O O Hf O Hf O O O Hf Hf O O Hf O Hf O O O Hf O Hf O O O O O Pa O O O Pa O O O O O O Pa Pa O Pa O In Pa O In O O", "tags": "00101010110110110010100000011110010101010110100010100010111100111010101121212222121221211112112121121212221122221211212211212212212211211112121111111111111111111111111111", "positions_angstrom": [[5.346, 7.885, 5.777], [6.791, 5.822, 6.178], [8.119, 9.681, 10.587], [0.037, 2.566, 6.993], [8.574, 7.136, 11.076], [3.437, 4.273, 8.412], [9.667, 4.815, 10.4], [1.665, 0.792, 6.025], [3.736, 9.214, 11.483], [6.038, 0.549, 10.232], [1.586, 2.216, 6.787], [7.167, 5.158, 10.035], [8.836, 0.728, 13.24], [2.336, 8.826, 7.523], [7.598, 0.512, 9.863], [2.696, 2.864, 13.098], [7.77, 0.373, 6.626], [4.191, 5.452, 6.153], [9.956, 6.246, 16.612], [1.474, 7.513, 8.0], [4.139, 5.955, 13.717], [8.383, 5.905, 6.447], [7.542, 0.557, 8.221], [5.347, 9.317, 7.973], [9.937, 8.491, 6.237], [5.214, 8.133, 9.088], [2.143, 9.734, 6.162], [9.154, 5.733, 13.183], [4.822, 9.015, 12.643], [4.047, 8.411, 10.118], [9.151, 1.847, 12.132], [5.153, 6.782, 8.173], [8.458, 3.424, 8.312], [0.136, 2.156, 16.933], [2.932, 2.97, 9.227], [3.583, 0.296, 11.14], [5.375, 6.476, 6.576], [8.519, 8.619, 13.16], [8.534, 5.994, 8.072], [2.315, 8.619, 11.929], [9.028, 3.075, 6.814], [6.162, 4.364, 13.562], [1.937, 3.232, 10.478], [8.937, 9.77, 6.327], [10.425, 9.007, 11.155], [9.098, 7.178, 5.7], [3.725, 9.862, 5.721], [1.899, 6.135, 7.22], [8.491, 1.66, 10.642], [8.52, 4.809, 9.183], [8.891, 8.678, 11.566], [2.922, 4.879, 6.981], [5.168, 9.394, 6.345], [10.449, 7.977, 7.692], [7.515, 3.515, 14.047], [0.84, 8.941, 5.458], [6.53, 7.835, 9.917], [0.72, 4.367, 12.549], [8.459, 3.192, 12.776], [1.474, 3.04, 12.028], [6.382, 10.398, 5.912], [2.355, 1.893, 8.173], [1.136, 7.947, 11.07], [4.318, 2.439, 9.839], [5.733, 5.988, 13.542], [8.192, 1.866, 6.118], [4.813, 1.334, 10.879], [2.261, 3.598, 6.189], [1.578, 7.426, 9.599], [8.988, 4.465, 5.963], [10.138, 5.405, 11.889], [7.064, 6.598, 10.775], [3.866, 2.307, 24.117], [1.304, 3.943, 15.471], [2.577, 4.06, 24.487], [4.959, 9.259, 20.518], [1.2, 4.059, 23.017], [0.078, 9.31, 22.72], [7.858, 5.802, 22.526], [7.853, 9.304, 22.526], [1.769, 10.114, 15.729], [3.863, 9.307, 24.118], [5.432, 6.926, 18.154], [5.331, 5.808, 22.719], [5.017, 7.557, 24.538], [2.013, 4.469, 18.44], [2.604, 9.308, 22.534], [5.695, 1.39, 19.172], [7.829, 7.772, 17.058], [2.117, 8.142, 16.301], [3.953, 5.419, 19.775], [7.822, 7.556, 24.478], [1.122, 0.346, 18.506], [1.082, 7.588, 20.798], [1.2, 7.56, 23.019], [6.1, 4.416, 17.917], [2.572, 0.558, 24.489], [9.659, 0.944, 18.358], [10.482, 5.627, 19.352], [3.868, 5.807, 24.115], [8.792, 3.992, 17.929], [6.452, 4.059, 23.012], [7.641, 1.965, 18.913], [10.263, 7.56, 24.542], [5.019, 4.058, 24.54], [2.574, 7.56, 24.49], [7.982, 6.162, 19.472], [1.437, 4.016, 20.926], [9.111, 9.307, 24.11], [2.608, 5.811, 22.534], [0.081, 2.31, 22.721], [5.327, 9.31, 22.722], [8.424, 1.037, 16.578], [9.113, 2.309, 24.11], [5.944, 5.935, 19.813], [2.494, 5.442, 14.772], [5.014, 0.559, 24.541], [1.994, 5.791, 20.228], [7.821, 0.56, 24.475], [10.261, 0.558, 24.539], [4.634, 2.723, 13.935], [6.078, 0.449, 20.911], [7.824, 4.061, 24.488], [3.528, 0.297, 19.9], [6.444, 0.559, 23.009], [7.855, 2.316, 22.527], [5.922, 8.469, 17.139], [0.084, 5.81, 22.726], [10.266, 4.057, 24.541], [4.102, 8.646, 16.114], [1.198, 0.559, 23.017], [9.113, 5.806, 24.113], [3.416, 8.234, 19.798], [5.546, 2.02, 17.256], [6.447, 7.559, 23.009], [9.308, 9.5, 18.937], [1.759, 9.301, 19.822], [6.548, 9.619, 15.359], [8.158, 4.157, 15.372], [2.606, 2.305, 22.535], [7.324, 2.851, 16.903], [5.328, 2.31, 22.721], [8.328, 10.361, 14.926], [6.758, 4.195, 20.696], [6.629, 6.74, 14.666], [6.675, 2.253, 14.721], [5.302, 1.972, 12.257], [0.285, 1.92, 12.07], [9.447, 7.443, 18.469], [0.648, 6.649, 11.836], [2.992, 6.176, 16.534], [4.285, 2.79, 19.645], [1.88, 1.665, 15.851], [1.191, 0.482, 20.952], [1.375, 7.126, 14.776], [5.74, 9.802, 18.612], [1.163, 8.138, 18.08], [6.075, 7.625, 20.865], [10.142, 2.429, 19.69], [8.789, 4.059, 20.039], [4.046, 4.255, 17.707], [6.136, 6.46, 12.064], [2.249, 2.057, 19.992], [2.858, 2.205, 17.564], [0.237, 4.361, 17.233], [8.854, 7.022, 14.85], [3.915, 1.109, 14.829], [4.692, 9.762, 14.466], [3.94, 3.868, 15.495], [9.554, 8.941, 15.513]]}, "structure_after_r2SCAN": {"cell_angstrom": [10.5, 10.5, 30.0], "elements": "O O O O O O O O Si O Si O O O Si O Si O O Si O Si O O Si Si Si O O O Si O O O Si O Si O O O Si O O O O O O O O Si Si Si Si O Si O O O O Si O O Si O Si O Si O O O Si Si Hf O O Hf Hf O O O O Hf O O O O O Hf O Hf O O O O Hf O O Hf O Hf O Hf O O O O O O Hf O O O O Hf Hf Hf O Hf O O Hf O O O Hf O Hf O O O Hf Hf O O Hf O Hf O O O Hf O Hf O O O O O Pa O O O Pa O O O O O O Pa Pa O Pa O In Pa O In O O", "tags": "00101010110110110010100000011110010101010110100010100010111100111010101121212222121221211112112121121212221122221211212211212212212211211112121111111111111111111111111111", "positions_angstrom": [[5.346, 7.885, 5.777], [6.791, 5.822, 6.178], [8.14, 9.527, 10.38], [0.037, 2.566, 6.993], [8.535, 7.001, 10.994], [3.437, 4.273, 8.412], [9.669, 4.72, 10.376], [1.665, 0.792, 6.025], [3.658, 9.182, 11.373], [5.983, 0.391, 10.163], [1.586, 2.216, 6.787], [7.133, 5.081, 10.012], [8.88, 0.538, 13.235], [2.336, 8.826, 7.523], [7.558, 0.405, 9.828], [2.702, 2.846, 12.937], [7.77, 0.373, 6.626], [4.191, 5.452, 6.153], [9.842, 5.708, 16.566], [1.474, 7.513, 8.0], [3.886, 5.674, 13.494], [8.383, 5.905, 6.447], [7.542, 0.557, 8.221], [5.347, 9.317, 7.973], [9.937, 8.491, 6.237], [5.214, 8.133, 9.088], [2.143, 9.734, 6.162], [9.036, 5.562, 13.074], [4.797, 9.004, 12.477], [3.946, 8.402, 9.998], [9.127, 1.661, 12.12], [5.153, 6.782, 8.173], [8.458, 3.424, 8.312], [-0.174, 1.576, 16.636], [2.932, 2.97, 9.227], [3.481, 0.264, 11.019], [5.375, 6.476, 6.576], [8.144, 8.502, 12.988], [8.534, 5.994, 8.072], [2.273, 8.563, 11.912], [9.028, 3.075, 6.814], [6.011, 4.106, 13.409], [1.868, 3.237, 10.407], [8.937, 9.77, 6.327], [10.343, 8.89, 11.305], [9.098, 7.178, 5.7], [3.725, 9.862, 5.721], [1.899, 6.135, 7.22], [8.433, 1.509, 10.653], [8.52, 4.809, 9.183], [8.764, 8.554, 11.493], [2.922, 4.879, 6.981], [5.168, 9.394, 6.345], [10.449, 7.977, 7.692], [7.363, 3.311, 13.9], [0.84, 8.941, 5.458], [6.412, 7.762, 10.047], [0.694, 4.253, 12.556], [8.414, 3.003, 12.729], [1.422, 2.929, 11.925], [6.382, 10.398, 5.912], [2.355, 1.893, 8.173], [1.073, 7.877, 11.089], [4.309, 2.428, 9.851], [5.486, 5.686, 13.481], [8.192, 1.866, 6.118], [4.78, 1.228, 10.796], [2.261, 3.598, 6.189], [1.516, 7.429, 9.598], [8.988, 4.465, 5.963], [10.099, 5.319, 11.855], [6.99, 6.481, 10.813], [3.532, 1.65, 23.701], [1.265, 3.252, 15.302], [2.243, 3.403, 24.071], [4.658, 8.538, 20.101], [0.866, 3.401, 22.602], [-0.256, 8.652, 22.305], [7.524, 5.145, 22.111], [7.518, 8.646, 22.11], [1.616, 9.35, 15.292], [3.528, 8.65, 23.702], [5.112, 6.096, 17.74], [4.997, 5.15, 22.304], [4.682, 6.9, 24.122], [1.751, 4.048, 18.131], [2.27, 8.65, 22.119], [5.363, 0.638, 18.754], [7.704, 7.074, 16.946], [1.824, 7.389, 15.974], [3.745, 4.704, 19.454], [7.488, 6.898, 24.063], [0.954, -0.242, 17.922], [0.636, 6.999, 20.369], [0.865, 6.902, 22.603], [5.87, 3.699, 17.733], [2.237, -0.1, 24.073], [9.396, 0.289, 18.05], [10.22, 4.935, 19.188], [3.534, 5.15, 23.699], [8.598, 3.307, 17.707], [6.117, 3.401, 22.596], [7.355, 1.331, 18.703], [9.929, 6.902, 24.126], [4.684, 3.4, 24.124], [2.24, 6.903, 24.075], [7.768, 5.371, 19.234], [1.269, 3.373, 20.547], [8.777, 8.65, 23.694], [2.274, 5.154, 22.118], [-0.254, 1.652, 22.305], [4.993, 8.652, 22.306], [8.161, 0.433, 16.389], [8.779, 1.651, 23.695], [5.746, 5.224, 19.486], [2.226, 4.747, 14.321], [4.68, -0.099, 24.126], [1.798, 5.237, 19.898], [7.487, -0.098, 24.059], [9.927, -0.099, 24.123], [4.526, 2.241, 13.885], [5.754, -0.258, 20.509], [7.49, 3.403, 24.072], [3.242, -0.478, 19.393], [6.11, -0.098, 22.594], [7.521, 1.659, 22.111], [5.725, 7.635, 16.713], [-0.251, 5.153, 22.31], [9.931, 3.399, 24.125], [3.829, 7.955, 15.863], [0.864, -0.099, 22.601], [8.778, 5.149, 23.697], [3.053, 7.375, 19.66], [5.359, 1.304, 16.877], [6.113, 6.902, 22.593], [9.311, 8.862, 18.768], [1.52, 8.685, 19.427], [6.296, 9.138, 15.204], [7.991, 4.004, 15.219], [2.272, 1.648, 22.119], [7.067, 2.294, 16.681], [4.994, 1.652, 22.306], [8.082, 9.82, 14.624], [6.422, 3.456, 20.384], [6.245, 6.384, 14.766], [6.601, 1.998, 14.582], [5.329, 1.771, 12.187], [0.257, 1.807, 11.964], [9.336, 6.74, 18.568], [0.652, 6.508, 11.765], [2.725, 5.547, 16.196], [4.034, 2.029, 19.422], [1.615, 0.808, 15.885], [0.936, -0.138, 20.502], [0.998, 6.359, 14.513], [5.457, 9.0, 18.216], [0.98, 7.479, 17.788], [5.833, 6.962, 20.446], [9.923, 1.744, 19.369], [8.422, 3.185, 19.798], [3.759, 3.892, 17.347], [6.108, 6.31, 12.129], [2.046, 1.496, 19.694], [2.642, 1.771, 17.351], [0.021, 3.734, 16.926], [8.623, 6.433, 14.972], [3.604, 0.67, 14.626], [4.371, 9.268, 14.392], [3.974, 3.586, 15.236], [9.291, 8.407, 15.319]]}, "run_times": ["melt and quench of 2 cells with the learned potential PET-MAD, 64 runs (170 atoms): 4,447 to 6,312 s each on 4 vCPUs (AMD EPYC).", "r²SCAN relaxation, 128 runs (170 atoms): 335 to 3,341 s each on 16 vCPUs (AMD EPYC, Intel Xeon).", "HSE06 single point, 4 runs (170 atoms): 583 to 734 s each on 16 vCPUs (AMD EPYC)."]}